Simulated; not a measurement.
{"material": "amorphous Mg₀.₈Si₀.₂O₀.₈₇N₀.₂₂ on 4H-SiC", "family": "amorphous insulators on GaN and silicon carbide", "design": {"channel": "4H-SiC", "host": "Mg", "guest": "Si", "share": 0.2, "nitrogen": 0.2}, "what": "one periodic stack of amorphous Mg₀.₈Si₀.₂O₀.₈₇N₀.₂₂ and 4H-SiC(0001), with two interfaces", "formula": "Mg48C120H24N16O60Si132", "method": "Quenched from the melt with the learned potential PET-MAD, and partly relaxed in r²SCAN with the channel's inner planes held. The barriers use this stack's line-up, HSE06 edges for the channel, and dielectric-dependent PBE0 edges for the vibrating glass. The channel is two mirrored halves, whose backs are capped with hydrogen and face each other across a gap.", "check_against_measurements": {"summary": "Barriers for holes were compared with 18 photoemission values from three groups, mostly of simple oxides on GaN. A change of insulator within one group's values was 0.63 eV off, against 1.03 eV for predicting no change, but among the metal oxides alone it was hardly better than predicting no change. Barriers for electrons failed the same check (1.6 eV off, no better than no change), and oxynitrides, the interface's own dipole and the other properties are unchecked.", "properties": {"barrier for holes": {"bar": "missed, with an error in a change of 0.63 eV, where 0.5 was allowed and predicting no change gives 1.03", "least_change_taken_as_resolved": "0.65 eV"}}, "failed": {"barrier for electrons": "an error in a change of 1.63 eV, against a bar of 0.50 and 1.60 for predicting no change"}}, "known_limit": "Against 12 measured cases on GaN and SiC, ten of this method's conduction edges were within about 0.8 eV, as often high as low. MgO's was about 3 eV too low, and that of an oxide of Al and Ti 1.5 eV too high. So a change in the barrier for electrons between insulators was no better than predicting none.", "caveats": ["By our own rule, a cell is partly crystallised if its cations' strongest Bragg peak is over half a perfect crystal's. Glassy ones have 0.15 to 0.4 of it, and some lie between.", "The hybrid's gaps of these glasses can miss those of real films by about 2 eV either way. Silica's is 9.9 eV against a measured 8.9 (Afanas'ev and Stesmans, 2000), and MgO's barriers on GaN are 2.3 eV for holes and 0.1 for electrons, against a measured 1.2 and 2.8 (Supardan and colleagues, 2019)."], "why_null": "On GaN, this method put the conduction edge about 3 eV too low for MgO, and 1.5 eV too high for an oxide of Al and Ti, so it gives no barrier for electrons for insulators like those.", "quench_ps": 14.4, "partly_crystallised": false, "strongest_bragg_peak_of_the_cations": 0.183, "barriers_ev": {"electrons": null, "holes": 1.161}, "r2scan_gap_at_one_k_point_ev": 1.973, "largest_force_left_ev_angstrom": 0.121, "structure_from_learned_potential": {"lattice_angstrom": [[9.228, 5.328, 0.0], [-9.228, 5.328, 0.0], [0.0, 0.0, 45.716]], "sites_fractional": [["Si", 0.0153, 0.5103, 0.5993], ["Si", 0.168, 0.8434, 0.5986], ["Si", 0.0023, 0.0027, 0.5998], ["Si", 0.1638, 0.3285, 0.6005], ["Si", 0.3407, 0.6689, 0.5976], ["Si", 0.3361, 0.1707, 0.5992], ["Si", 0.5035, 0.5027, 0.5968], ["Si", 0.6663, 0.8344, 0.5975], ["Si", 0.4933, 0.9966, 0.6018], ["Si", 0.6721, 0.338, 0.5993], ["Si", 0.8361, 0.6719, 0.6017], ["Si", 0.8341, 0.18, 0.6008], ["C", 0.1751, 0.6754, 0.5856], ["C", 0.3361, 0.0051, 0.5851], ["C", 0.1681, 0.1686, 0.5856], ["C", 0.3315, 0.4962, 0.5855], ["C", 0.5023, 0.8365, 0.585], ["C", 0.5057, 0.337, 0.5858], ["C", 0.6696, 0.6699, 0.5847], ["C", 0.8338, 0.0076, 0.5879], ["C", 0.6641, 0.1672, 0.5871], ["C", 0.8412, 0.5041, 0.5873], ["C", 0.9984, 0.8357, 0.585], ["C", 0.0031, 0.3376, 0.5864], ["Si", 0.1679, 0.6684, 0.5441], ["Si", 0.3339, 0.0008, 0.5444], ["Si", 0.1669, 0.1667, 0.5444], ["Si", 0.3323, 0.4985, 0.544], ["Si", 0.5, 0.8341, 0.544], ["Si", 0.5011, 0.3336, 0.5441], ["Si", 0.6678, 0.6676, 0.5439], ["Si", 0.8334, 0.0016, 0.5449], ["Si", 0.6658, 0.1663, 0.5449], ["Si", 0.8351, 0.501, 0.545], ["Si", 0.9994, 0.8337, 0.5444], ["Si", 0.0003, 0.3338, 0.5445], ["C", 0.1667, 0.5, 0.5307], ["C", 0.3333, 0.8333, 0.5307], ["C", 0.1667, 1.0, 0.5307], ["C", 0.3333, 0.3333, 0.5307], ["C", 0.5, 0.6667, 0.5307], ["C", 0.5, 0.1667, 0.5307], ["C", 0.6667, 0.5, 0.5307], ["C", 0.8333, 0.8333, 0.5307], ["C", 0.6667, 1.0, 0.5307], ["C", 0.8333, 0.3333, 0.5307], ["C", 0.0, 0.6667, 0.5307], ["C", 0.0, 0.1667, 0.5307], ["Si", 0.1667, 0.5, 0.4893], ["Si", 0.3333, 0.8333, 0.4893], ["Si", 0.1667, 1.0, 0.4893], ["Si", 0.3333, 0.3333, 0.4893], ["Si", 0.5, 0.6667, 0.4893], ["Si", 0.5, 0.1667, 0.4893], ["Si", 0.6667, 0.5, 0.4893], ["Si", 0.8333, 0.8333, 0.4893], ["Si", 0.6667, 1.0, 0.4893], ["Si", 0.8333, 0.3333, 0.4893], ["Si", 0.0, 0.6667, 0.4893], ["Si", 0.0, 0.1667, 0.4893], ["C", 0.1667, 0.6667, 0.4755], ["C", 0.3333, 0.0, 0.4755], ["C", 0.1667, 0.1667, 0.4755], ["C", 0.3333, 0.5, 0.4755], ["C", 0.5, 0.8333, 0.4755], ["C", 0.5, 0.3333, 0.4755], ["C", 0.6667, 0.6667, 0.4755], ["C", 0.8333, 0.0, 0.4755], ["C", 0.6667, 0.1667, 0.4755], ["C", 0.8333, 0.5, 0.4755], ["C", 0.0, 0.8333, 0.4755], ["C", 0.0, 0.3333, 0.4755], ["Si", 0.1667, 0.6667, 0.4342], ["Si", 0.3333, 0.0, 0.4342], ["Si", 0.1667, 0.1667, 0.4342], ["Si", 0.3333, 0.5, 0.4342], ["Si", 0.5, 0.8333, 0.4342], ["Si", 0.5, 0.3333, 0.4342], ["Si", 0.6667, 0.6667, 0.4342], ["Si", 0.8333, 0.0, 0.4342], ["Si", 0.6667, 0.1667, 0.4342], ["Si", 0.8333, 0.5, 0.4342], ["Si", 0.0, 0.8333, 0.4342], ["Si", 0.0, 0.3333, 0.4342], ["C", 1.0, 0.5, 0.4206], ["C", 0.1667, 0.8333, 0.4206], ["C", 0.0, 0.0, 0.4206], ["C", 0.1667, 0.3333, 0.4206], ["C", 0.3333, 0.6667, 0.4206], ["C", 0.3333, 0.1667, 0.4206], ["C", 0.5, 0.5, 0.4206], ["C", 0.6667, 0.8333, 0.4206], ["C", 0.5, 1.0, 0.4206], ["C", 0.6667, 0.3333, 0.4206], ["C", 0.8333, 0.6667, 0.4206], ["C", 0.8333, 0.1667, 0.4206], ["Si", 1.0, 0.5, 0.3791], ["Si", 0.1667, 0.8333, 0.3791], ["Si", 0.0, 0.0, 0.3791], ["Si", 0.1667, 0.3333, 0.3791], ["Si", 0.3333, 0.6667, 0.3791], ["Si", 0.3333, 0.1667, 0.3791], ["Si", 0.5, 0.5, 0.3791], ["Si", 0.6667, 0.8333, 0.3791], ["Si", 0.5, 1.0, 0.3791], ["Si", 0.6667, 0.3333, 0.3791], ["Si", 0.8333, 0.6667, 0.3791], ["Si", 0.8333, 0.1667, 0.3791], ["C", 0.1667, 0.6667, 0.3653], ["C", 0.3333, 0.0, 0.3653], ["C", 0.1667, 0.1667, 0.3653], ["C", 0.3333, 0.5, 0.3653], ["C", 0.5, 0.8333, 0.3653], ["C", 0.5, 0.3333, 0.3653], ["C", 0.6667, 0.6667, 0.3653], ["C", 0.8333, 0.0, 0.3653], ["C", 0.6667, 0.1667, 0.3653], ["C", 0.8333, 0.5, 0.3653], ["C", 0.0, 0.8333, 0.3653], ["C", 0.0, 0.3333, 0.3653], ["H", 0.1667, 0.6667, 0.3419], ["H", 0.3333, 0.0, 0.3419], ["H", 0.1667, 0.1667, 0.3419], ["H", 0.3333, 0.5, 0.3419], ["H", 0.5, 0.8333, 0.3419], ["H", 0.5, 0.3333, 0.3419], ["H", 0.6667, 0.6667, 0.3419], ["H", 0.8333, 0.0, 0.3419], ["H", 0.6667, 0.1667, 0.3419], ["H", 0.8333, 0.5, 0.3419], ["H", 0.0, 0.8333, 0.3419], ["H", 0.0, 0.3333, 0.3419], ["Si", 0.9977, 0.502, 0.9999], ["Si", 0.1653, 0.8344, 0.0078], ["Si", 0.9961, 0.0008, 0.998], ["Si", 0.1665, 0.3356, 0.9998], ["Si", 0.3318, 0.671, 0.9995], ["Si", 0.3279, 0.1669, 0.9991], ["Si", 0.4972, 0.5044, 0.9971], ["Si", 0.6662, 0.8341, 0.9991], ["Si", 0.5006, 0.0011, 0.999], ["Si", 0.6635, 0.3357, 0.9993], ["Si", 0.8294, 0.6636, 0.9999], ["Si", 0.8329, 0.1678, 0.9995], ["C", 0.165, 0.6675, 0.0145], ["C", 0.3332, 0.0022, 0.0132], ["C", 0.163, 0.1662, 0.0132], ["C", 0.3311, 0.5033, 0.0133], ["C", 0.4994, 0.8349, 0.0132], ["C", 0.495, 0.3335, 0.0125], ["C", 0.6664, 0.6676, 0.0135], ["C", 0.8327, 0.0008, 0.0133], ["C", 0.6652, 0.1682, 0.0132], ["C", 0.8317, 0.5004, 0.0138], ["C", 0.9972, 0.8338, 0.013], ["C", 0.9996, 0.3359, 0.0133], ["Si", 0.1666, 0.6661, 0.0561], ["Si", 0.3344, 0.0015, 0.0557], ["Si", 0.166, 0.1671, 0.0547], ["Si", 0.3335, 0.5007, 0.0546], ["Si", 0.5006, 0.8335, 0.0547], ["Si", 0.4988, 0.3336, 0.0543], ["Si", 0.6661, 0.6663, 0.0546], ["Si", 0.8334, 0.0003, 0.0547], ["Si", 0.6666, 0.1669, 0.0546], ["Si", 0.8324, 0.4995, 0.0551], ["Si", 0.9987, 0.8336, 0.0556], ["Si", 0.9998, 0.3336, 0.0548], ["C", 0.1667, 0.5, 0.0687], ["C", 0.3333, 0.8333, 0.0687], ["C", 0.1667, 1.0, 0.0687], ["C", 0.3333, 0.3333, 0.0687], ["C", 0.5, 0.6667, 0.0687], ["C", 0.5, 0.1667, 0.0687], ["C", 0.6667, 0.5, 0.0687], ["C", 0.8333, 0.8333, 0.0687], ["C", 0.6667, 1.0, 0.0687], ["C", 0.8333, 0.3333, 0.0687], ["C", 0.0, 0.6667, 0.0687], ["C", 0.0, 0.1667, 0.0687], ["Si", 0.1667, 0.5, 0.1102], ["Si", 0.3333, 0.8333, 0.1102], ["Si", 0.1667, 1.0, 0.1102], ["Si", 0.3333, 0.3333, 0.1102], ["Si", 0.5, 0.6667, 0.1102], ["Si", 0.5, 0.1667, 0.1102], ["Si", 0.6667, 0.5, 0.1102], ["Si", 0.8333, 0.8333, 0.1102], ["Si", 0.6667, 1.0, 0.1102], ["Si", 0.8333, 0.3333, 0.1102], ["Si", 0.0, 0.6667, 0.1102], ["Si", 0.0, 0.1667, 0.1102], ["C", 0.1667, 0.6667, 0.1239], ["C", 0.3333, 0.0, 0.1239], ["C", 0.1667, 0.1667, 0.1239], ["C", 0.3333, 0.5, 0.1239], ["C", 0.5, 0.8333, 0.1239], ["C", 0.5, 0.3333, 0.1239], ["C", 0.6667, 0.6667, 0.1239], ["C", 0.8333, 0.0, 0.1239], ["C", 0.6667, 0.1667, 0.1239], ["C", 0.8333, 0.5, 0.1239], ["C", 0.0, 0.8333, 0.1239], ["C", 0.0, 0.3333, 0.1239], ["Si", 0.1667, 0.6667, 0.1652], ["Si", 0.3333, 0.0, 0.1652], ["Si", 0.1667, 0.1667, 0.1652], ["Si", 0.3333, 0.5, 0.1652], ["Si", 0.5, 0.8333, 0.1652], ["Si", 0.5, 0.3333, 0.1652], ["Si", 0.6667, 0.6667, 0.1652], ["Si", 0.8333, 0.0, 0.1652], ["Si", 0.6667, 0.1667, 0.1652], ["Si", 0.8333, 0.5, 0.1652], ["Si", 0.0, 0.8333, 0.1652], ["Si", 0.0, 0.3333, 0.1652], ["C", 1.0, 0.5, 0.1789], ["C", 0.1667, 0.8333, 0.1789], ["C", 0.0, 0.0, 0.1789], ["C", 0.1667, 0.3333, 0.1789], ["C", 0.3333, 0.6667, 0.1789], ["C", 0.3333, 0.1667, 0.1789], ["C", 0.5, 0.5, 0.1789], ["C", 0.6667, 0.8333, 0.1789], ["C", 0.5, 1.0, 0.1789], ["C", 0.6667, 0.3333, 0.1789], ["C", 0.8333, 0.6667, 0.1789], ["C", 0.8333, 0.1667, 0.1789], ["Si", 1.0, 0.5, 0.2203], ["Si", 0.1667, 0.8333, 0.2203], ["Si", 0.0, 0.0, 0.2203], ["Si", 0.1667, 0.3333, 0.2203], ["Si", 0.3333, 0.6667, 0.2203], ["Si", 0.3333, 0.1667, 0.2203], ["Si", 0.5, 0.5, 0.2203], ["Si", 0.6667, 0.8333, 0.2203], ["Si", 0.5, 1.0, 0.2203], ["Si", 0.6667, 0.3333, 0.2203], ["Si", 0.8333, 0.6667, 0.2203], ["Si", 0.8333, 0.1667, 0.2203], ["C", 0.1667, 0.6667, 0.2341], ["C", 0.3333, 0.0, 0.2341], ["C", 0.1667, 0.1667, 0.2341], ["C", 0.3333, 0.5, 0.2341], ["C", 0.5, 0.8333, 0.2341], ["C", 0.5, 0.3333, 0.2341], ["C", 0.6667, 0.6667, 0.2341], ["C", 0.8333, 0.0, 0.2341], ["C", 0.6667, 0.1667, 0.2341], ["C", 0.8333, 0.5, 0.2341], ["C", 0.0, 0.8333, 0.2341], ["C", 0.0, 0.3333, 0.2341], ["H", 0.1667, 0.6667, 0.2575], ["H", 0.3333, 0.0, 0.2575], ["H", 0.1667, 0.1667, 0.2575], ["H", 0.3333, 0.5, 0.2575], ["H", 0.5, 0.8333, 0.2575], ["H", 0.5, 0.3333, 0.2575], ["H", 0.6667, 0.6667, 0.2575], ["H", 0.8333, 0.0, 0.2575], ["H", 0.6667, 0.1667, 0.2575], ["H", 0.8333, 0.5, 0.2575], ["H", 0.0, 0.8333, 0.2575], ["H", 0.0, 0.3333, 0.2575], ["Mg", 0.8064, 0.8065, 0.9412], ["Mg", 0.5242, 0.0846, 0.7134], ["O", 0.5048, 0.8308, 0.9096], ["Si", 0.5921, 0.3958, 0.7238], ["O", 0.6756, 0.1878, 0.6817], ["Si", 0.1558, 0.0295, 0.9431], ["Mg", 0.0891, 0.9331, 0.8306], ["Mg", 0.995, 0.1773, 0.9407], ["O", 0.5056, 0.899, 0.6922], ["Mg", 0.9942, 0.6624, 0.9402], ["Mg", 0.9676, 0.0014, 0.707], ["N", 0.7365, 0.6609, 0.9045], ["Mg", 0.2339, 0.2447, 0.818], ["Mg", 0.6688, 0.515, 0.6609], ["O", 0.0588, 0.5288, 0.6356], ["O", 0.9326, 0.4044, 0.7417], ["N", 0.4968, 0.5153, 0.9608], ["O", 0.0052, 0.0092, 0.635], ["O", 0.9207, 0.9482, 0.7477], ["Mg", 0.2548, 0.6896, 0.7165], ["O", 0.9585, 0.7503, 0.7843], ["O", 0.1598, 0.1928, 0.6887], ["Mg", 0.5339, 0.2309, 0.8887], ["Mg", 0.2305, 0.4709, 0.768], ["Mg", 0.342, 0.809, 0.8316], ["O", 0.627, 0.775, 0.744], ["O", 0.0958, 0.2834, 0.7436], ["O", 0.5123, 0.5175, 0.6332], ["Mg", 0.3393, 0.3688, 0.935], ["N", 0.4864, 0.986, 0.6388], ["Mg", 0.4196, 0.6688, 0.8838], ["Mg", 0.4939, 0.6059, 0.7226], ["N", 0.5426, 0.108, 0.8408], ["Mg", 0.2104, 0.4884, 0.8256], ["Mg", 0.3812, 0.0592, 0.7689], ["O", 0.2305, 0.0562, 0.7441], ["O", 0.7582, 0.9952, 0.8577], ["O", 0.1634, 0.8576, 0.6334], ["O", 0.9207, 0.3613, 0.8621], ["Mg", 0.3711, 0.9025, 0.9299], ["O", 0.8341, 0.1689, 0.964], ["Mg", 0.1772, 0.0274, 0.6582], ["N", 0.7135, 0.2309, 0.9041], ["O", 0.3022, 0.1455, 0.9629], ["N", 0.8237, 0.1921, 0.8004], ["O", 0.0169, 0.8682, 0.6862], ["Mg", 0.5223, 0.6344, 0.8181], ["Mg", 0.8511, 0.852, 0.6576], ["Si", 0.3916, 0.0919, 0.8254], ["O", 0.5554, 0.6268, 0.8612], ["Mg", 0.7341, 0.3279, 0.8384], ["O", 0.6671, 0.3427, 0.9637], ["Mg", 0.4877, 0.7995, 0.7672], ["O", 0.9477, 0.5362, 0.9049], ["Mg", 0.1292, 0.7258, 0.7804], ["O", 0.4983, 0.0084, 0.9636], ["Mg", 0.6739, 0.0115, 0.661], ["O", 0.5495, 0.642, 0.6814], ["O", 0.8364, 0.6624, 0.9636], ["Mg", 0.1586, 0.4958, 0.9433], ["O", 0.344, 0.6277, 0.7425], ["O", 0.2761, 0.1204, 0.846], ["O", 0.1401, 0.312, 0.637], ["Si", 0.5979, 0.5222, 0.8828], ["O", 0.1335, 0.552, 0.7929], ["Mg", 0.0712, 0.9562, 0.7718], ["Si", 0.3783, 0.9043, 0.6696], ["O", 0.4529, 0.4071, 0.7382], ["O", 0.5555, 0.3635, 0.6893], ["O", 0.4172, 0.0316, 0.8985], ["Mg", 0.8751, 0.6201, 0.8758], ["O", 0.1603, 0.1366, 0.9164], ["N", 0.3401, 0.4459, 0.8009], ["O", 0.1646, 0.3332, 0.9635], ["Mg", 0.6806, 0.9295, 0.7177], ["O", 0.3394, 0.1812, 0.6344], ["Mg", 0.9206, 0.5588, 0.7211], ["O", 0.508, 0.9882, 0.7531], ["Si", 0.834, 0.651, 0.8112], ["O", 0.2984, 0.5215, 0.9125], ["Mg", 0.6917, 0.1675, 0.7644], ["O", 0.8091, 0.1273, 0.7358], ["Mg", 0.9273, 0.1013, 0.7758], ["Mg", 0.9314, 0.4101, 0.7892], ["Mg", 0.7625, 0.8117, 0.8653], ["Mg", 0.1743, 0.9043, 0.7134], ["Si", 0.1202, 0.3048, 0.6724], ["Mg", 0.5039, 0.4193, 0.7853], ["Mg", 0.0147, 0.7042, 0.659], ["O", 0.5938, 0.2612, 0.7406], ["Si", 0.79, 0.3172, 0.6612], ["Mg", 0.2556, 0.2373, 0.7284], ["N", 0.2673, 0.9245, 0.8072], ["O", 0.0093, 0.3334, 0.9136], ["Si", 0.5109, 0.6584, 0.6487], ["O", 0.667, 0.8324, 0.9636], ["N", 0.9956, 0.9935, 0.96], ["N", 0.8311, 0.6726, 0.6383], ["N", 0.462, 0.3734, 0.8991], ["Mg", 0.4869, 0.6924, 0.9421], ["O", 0.1566, 0.8753, 0.9384], ["O", 0.6766, 0.3416, 0.637], ["Mg", 0.2629, 0.2293, 0.88], ["O", 0.7367, 0.5541, 0.7292], ["Si", 0.954, 0.278, 0.7268], ["O", 0.6491, 0.8141, 0.6347], ["O", 0.8391, 0.4959, 0.811], ["O", 0.5058, 0.8124, 0.81], ["O", 0.2154, 0.4807, 0.6801], ["Mg", 0.7739, 0.7339, 0.7586], ["Mg", 0.6695, 0.1768, 0.9459], ["N", 0.6753, 0.6168, 0.7961], ["N", 0.2223, 0.7334, 0.676], ["Mg", 0.652, 0.4935, 0.9407], ["Si", 0.2094, 0.5958, 0.6562], ["O", 0.2671, 0.6327, 0.8557], ["O", 0.8323, 0.2162, 0.6376], ["O", 0.3187, 0.6796, 0.9638], ["O", 0.801, 0.9629, 0.684], ["N", 0.3454, 0.0267, 0.6869], ["O", 0.8721, 0.4733, 0.6782], ["O", 0.432, 0.2148, 0.7984], ["O", 0.681, 0.4506, 0.8634], ["O", 0.1469, 0.3018, 0.8531], ["Mg", 0.4878, 0.1919, 0.6609], ["Mg", 0.1459, 0.4486, 0.8815], ["Si", 0.8814, 0.3578, 0.8981], ["Mg", 0.5951, 0.0196, 0.8862], ["N", 0.3589, 0.6542, 0.6353], ["Mg", 0.928, 0.1875, 0.8446], ["O", 0.9719, 0.2764, 0.6907], ["O", 0.0153, 0.5246, 0.9646], ["Mg", 0.6537, 0.0127, 0.823], ["N", 0.9011, 0.7567, 0.8426], ["O", 0.0579, 0.072, 0.8035], ["O", 0.113, 0.7245, 0.736]]}, "structure_after_r2scan": {"lattice_angstrom": [[9.228, 5.328, 0.0], [-9.228, 5.328, 0.0], [0.0, 0.0, 45.716]], "sites_fractional": [["Si", 0.0154, 0.5084, 0.5992], ["Si", 0.1684, 0.8406, 0.5988], ["Si", 0.0041, 0.0015, 0.6], ["Si", 0.1648, 0.3273, 0.6004], ["Si", 0.3408, 0.6669, 0.5977], ["Si", 0.3369, 0.1685, 0.5995], ["Si", 0.5033, 0.5009, 0.5966], ["Si", 0.6668, 0.8323, 0.5977], ["Si", 0.4944, 0.9943, 0.6023], ["Si", 0.6724, 0.336, 0.5992], ["Si", 0.8359, 0.6689, 0.6018], ["Si", 0.8349, 0.1781, 0.6007], ["C", 0.1753, 0.6735, 0.5855], ["C", 0.3365, 0.003, 0.5854], ["C", 0.1693, 0.1675, 0.5857], ["C", 0.3317, 0.4948, 0.5854], ["C", 0.5029, 0.8348, 0.5851], ["C", 0.5058, 0.3355, 0.5858], ["C", 0.6698, 0.6683, 0.5846], ["C", 0.8347, 0.0059, 0.5882], ["C", 0.6647, 0.1656, 0.587], ["C", 0.8414, 0.5021, 0.5872], ["C", 0.999, 0.834, 0.5851], ["C", 0.004, 0.3362, 0.5863], ["Si", 0.1682, 0.6682, 0.5442], ["Si", 0.334, 0.0005, 0.5446], ["Si", 0.1672, 0.1665, 0.5446], ["Si", 0.3322, 0.4982, 0.5441], ["Si", 0.5001, 0.8339, 0.5442], ["Si", 0.5011, 0.3332, 0.5443], ["Si", 0.6679, 0.6673, 0.544], ["Si", 0.8333, 0.0012, 0.5451], ["Si", 0.6656, 0.1658, 0.545], ["Si", 0.8352, 0.5007, 0.545], ["Si", 0.9995, 0.8333, 0.5446], ["Si", 0.0004, 0.3336, 0.5445], ["C", 0.1667, 0.5, 0.5307], ["C", 0.3333, 0.8333, 0.5307], ["C", 0.1667, 1.0, 0.5307], ["C", 0.3333, 0.3333, 0.5307], ["C", 0.5, 0.6667, 0.5307], ["C", 0.5, 0.1667, 0.5307], ["C", 0.6667, 0.5, 0.5307], ["C", 0.8333, 0.8333, 0.5307], ["C", 0.6667, 1.0, 0.5307], ["C", 0.8333, 0.3333, 0.5307], ["C", 0.0, 0.6667, 0.5307], ["C", 0.0, 0.1667, 0.5307], ["Si", 0.1667, 0.5, 0.4893], ["Si", 0.3333, 0.8333, 0.4893], ["Si", 0.1667, 1.0, 0.4893], ["Si", 0.3333, 0.3333, 0.4893], ["Si", 0.5, 0.6667, 0.4893], ["Si", 0.5, 0.1667, 0.4893], ["Si", 0.6667, 0.5, 0.4893], ["Si", 0.8333, 0.8333, 0.4893], ["Si", 0.6667, 1.0, 0.4893], ["Si", 0.8333, 0.3333, 0.4893], ["Si", 0.0, 0.6667, 0.4893], ["Si", 0.0, 0.1667, 0.4893], ["C", 0.1667, 0.6667, 0.4755], ["C", 0.3333, 0.0, 0.4755], ["C", 0.1667, 0.1667, 0.4755], ["C", 0.3333, 0.5, 0.4755], ["C", 0.5, 0.8333, 0.4755], ["C", 0.5, 0.3333, 0.4755], ["C", 0.6667, 0.6667, 0.4755], ["C", 0.8333, 0.0, 0.4755], ["C", 0.6667, 0.1667, 0.4755], ["C", 0.8333, 0.5, 0.4755], ["C", 0.0, 0.8333, 0.4755], ["C", 0.0, 0.3333, 0.4755], ["Si", 0.1667, 0.6667, 0.4342], ["Si", 0.3333, 0.0, 0.4342], ["Si", 0.1667, 0.1667, 0.4342], ["Si", 0.3333, 0.5, 0.4342], ["Si", 0.5, 0.8333, 0.4342], ["Si", 0.5, 0.3333, 0.4342], ["Si", 0.6667, 0.6667, 0.4342], ["Si", 0.8333, 0.0, 0.4342], ["Si", 0.6667, 0.1667, 0.4342], ["Si", 0.8333, 0.5, 0.4342], ["Si", 0.0, 0.8333, 0.4342], ["Si", 0.0, 0.3333, 0.4342], ["C", 1.0, 0.5, 0.4206], ["C", 0.1667, 0.8333, 0.4206], ["C", 0.0, 0.0, 0.4206], ["C", 0.1667, 0.3333, 0.4206], ["C", 0.3333, 0.6667, 0.4206], ["C", 0.3333, 0.1667, 0.4206], ["C", 0.5, 0.5, 0.4206], ["C", 0.6667, 0.8333, 0.4206], ["C", 0.5, 1.0, 0.4206], ["C", 0.6667, 0.3333, 0.4206], ["C", 0.8333, 0.6667, 0.4206], ["C", 0.8333, 0.1667, 0.4206], ["Si", 1.0, 0.5, 0.3791], ["Si", 0.1667, 0.8333, 0.3791], ["Si", 0.0, 0.0, 0.3791], ["Si", 0.1667, 0.3333, 0.3791], ["Si", 0.3333, 0.6667, 0.3791], ["Si", 0.3333, 0.1667, 0.3791], ["Si", 0.5, 0.5, 0.3791], ["Si", 0.6667, 0.8333, 0.3791], ["Si", 0.5, 1.0, 0.3791], ["Si", 0.6667, 0.3333, 0.3791], ["Si", 0.8333, 0.6667, 0.3791], ["Si", 0.8333, 0.1667, 0.3791], ["C", 0.1667, 0.6667, 0.3653], ["C", 0.3333, 0.0, 0.3653], ["C", 0.1667, 0.1667, 0.3653], ["C", 0.3333, 0.5, 0.3653], ["C", 0.5, 0.8333, 0.3653], ["C", 0.5, 0.3333, 0.3653], ["C", 0.6667, 0.6667, 0.3653], ["C", 0.8333, 0.0, 0.3653], ["C", 0.6667, 0.1667, 0.3653], ["C", 0.8333, 0.5, 0.3653], ["C", 0.0, 0.8333, 0.3653], ["C", 0.0, 0.3333, 0.3653], ["H", 0.1667, 0.6667, 0.3419], ["H", 0.3333, 0.0, 0.3419], ["H", 0.1667, 0.1667, 0.3419], ["H", 0.3333, 0.5, 0.3419], ["H", 0.5, 0.8333, 0.3419], ["H", 0.5, 0.3333, 0.3419], ["H", 0.6667, 0.6667, 0.3419], ["H", 0.8333, 0.0, 0.3419], ["H", 0.6667, 0.1667, 0.3419], ["H", 0.8333, 0.5, 0.3419], ["H", 0.0, 0.8333, 0.3419], ["H", 0.0, 0.3333, 0.3419], ["Si", 0.996, 0.4979, 0.0], ["Si", 0.1637, 0.831, 0.0072], ["Si", 0.993, 0.9962, 0.9991], ["Si", 0.165, 0.332, 0.9999], ["Si", 0.3292, 0.6667, 0.9996], ["Si", 0.3256, 0.1629, 0.9997], ["Si", 0.4954, 0.5012, 0.9974], ["Si", 0.6634, 0.8306, 0.9989], ["Si", 0.4982, 0.9973, 0.9992], ["Si", 0.6619, 0.332, 0.9993], ["Si", 0.8277, 0.6599, 0.0001], ["Si", 0.8326, 0.1647, 0.0001], ["C", 0.163, 0.6647, 0.0145], ["C", 0.3314, 0.9989, 0.0136], ["C", 0.1613, 0.1633, 0.0136], ["C", 0.3293, 0.4999, 0.0135], ["C", 0.4972, 0.8315, 0.0132], ["C", 0.4939, 0.3302, 0.0125], ["C", 0.665, 0.6652, 0.0135], ["C", 0.8296, 0.9969, 0.0136], ["C", 0.6642, 0.1652, 0.0132], ["C", 0.8298, 0.4967, 0.0138], ["C", 0.9957, 0.8301, 0.0134], ["C", 0.9988, 0.3329, 0.0136], ["Si", 0.1662, 0.6658, 0.056], ["Si", 0.3338, 0.0004, 0.0557], ["Si", 0.1656, 0.1667, 0.0548], ["Si", 0.3331, 0.5001, 0.0545], ["Si", 0.5003, 0.8329, 0.0546], ["Si", 0.4986, 0.3331, 0.0542], ["Si", 0.6659, 0.6659, 0.0545], ["Si", 0.8327, 0.9994, 0.0547], ["Si", 0.6664, 0.1664, 0.0545], ["Si", 0.832, 0.4987, 0.0549], ["Si", 0.9986, 0.8327, 0.0557], ["Si", 0.9997, 0.3332, 0.0548], ["C", 0.1667, 0.5, 0.0687], ["C", 0.3333, 0.8333, 0.0687], ["C", 0.1667, 1.0, 0.0687], ["C", 0.3333, 0.3333, 0.0687], ["C", 0.5, 0.6667, 0.0687], ["C", 0.5, 0.1667, 0.0687], ["C", 0.6667, 0.5, 0.0687], ["C", 0.8333, 0.8333, 0.0687], ["C", 0.6667, 1.0, 0.0687], ["C", 0.8333, 0.3333, 0.0687], ["C", 0.0, 0.6667, 0.0687], ["C", 0.0, 0.1667, 0.0687], ["Si", 0.1667, 0.5, 0.1102], ["Si", 0.3333, 0.8333, 0.1102], ["Si", 0.1667, 1.0, 0.1102], ["Si", 0.3333, 0.3333, 0.1102], ["Si", 0.5, 0.6667, 0.1102], ["Si", 0.5, 0.1667, 0.1102], ["Si", 0.6667, 0.5, 0.1102], ["Si", 0.8333, 0.8333, 0.1102], ["Si", 0.6667, 1.0, 0.1102], ["Si", 0.8333, 0.3333, 0.1102], ["Si", 0.0, 0.6667, 0.1102], ["Si", 0.0, 0.1667, 0.1102], ["C", 0.1667, 0.6667, 0.1239], ["C", 0.3333, 0.0, 0.1239], ["C", 0.1667, 0.1667, 0.1239], ["C", 0.3333, 0.5, 0.1239], ["C", 0.5, 0.8333, 0.1239], ["C", 0.5, 0.3333, 0.1239], ["C", 0.6667, 0.6667, 0.1239], ["C", 0.8333, 0.0, 0.1239], ["C", 0.6667, 0.1667, 0.1239], ["C", 0.8333, 0.5, 0.1239], ["C", 0.0, 0.8333, 0.1239], ["C", 0.0, 0.3333, 0.1239], ["Si", 0.1667, 0.6667, 0.1652], ["Si", 0.3333, 0.0, 0.1652], ["Si", 0.1667, 0.1667, 0.1652], ["Si", 0.3333, 0.5, 0.1652], ["Si", 0.5, 0.8333, 0.1652], ["Si", 0.5, 0.3333, 0.1652], ["Si", 0.6667, 0.6667, 0.1652], ["Si", 0.8333, 0.0, 0.1652], ["Si", 0.6667, 0.1667, 0.1652], ["Si", 0.8333, 0.5, 0.1652], ["Si", 0.0, 0.8333, 0.1652], ["Si", 0.0, 0.3333, 0.1652], ["C", 1.0, 0.5, 0.1789], ["C", 0.1667, 0.8333, 0.1789], ["C", 0.0, 0.0, 0.1789], ["C", 0.1667, 0.3333, 0.1789], ["C", 0.3333, 0.6667, 0.1789], ["C", 0.3333, 0.1667, 0.1789], ["C", 0.5, 0.5, 0.1789], ["C", 0.6667, 0.8333, 0.1789], ["C", 0.5, 1.0, 0.1789], ["C", 0.6667, 0.3333, 0.1789], ["C", 0.8333, 0.6667, 0.1789], ["C", 0.8333, 0.1667, 0.1789], ["Si", 1.0, 0.5, 0.2203], ["Si", 0.1667, 0.8333, 0.2203], ["Si", 0.0, 0.0, 0.2203], ["Si", 0.1667, 0.3333, 0.2203], ["Si", 0.3333, 0.6667, 0.2203], ["Si", 0.3333, 0.1667, 0.2203], ["Si", 0.5, 0.5, 0.2203], ["Si", 0.6667, 0.8333, 0.2203], ["Si", 0.5, 1.0, 0.2203], ["Si", 0.6667, 0.3333, 0.2203], ["Si", 0.8333, 0.6667, 0.2203], ["Si", 0.8333, 0.1667, 0.2203], ["C", 0.1667, 0.6667, 0.2341], ["C", 0.3333, 0.0, 0.2341], ["C", 0.1667, 0.1667, 0.2341], ["C", 0.3333, 0.5, 0.2341], ["C", 0.5, 0.8333, 0.2341], ["C", 0.5, 0.3333, 0.2341], ["C", 0.6667, 0.6667, 0.2341], ["C", 0.8333, 0.0, 0.2341], ["C", 0.6667, 0.1667, 0.2341], ["C", 0.8333, 0.5, 0.2341], ["C", 0.0, 0.8333, 0.2341], ["C", 0.0, 0.3333, 0.2341], ["H", 0.1667, 0.6667, 0.2575], ["H", 0.3333, 0.0, 0.2575], ["H", 0.1667, 0.1667, 0.2575], ["H", 0.3333, 0.5, 0.2575], ["H", 0.5, 0.8333, 0.2575], ["H", 0.5, 0.3333, 0.2575], ["H", 0.6667, 0.6667, 0.2575], ["H", 0.8333, 0.0, 0.2575], ["H", 0.6667, 0.1667, 0.2575], ["H", 0.8333, 0.5, 0.2575], ["H", 0.0, 0.8333, 0.2575], ["H", 0.0, 0.3333, 0.2575], ["Mg", 0.8008, 0.7974, 0.9415], ["Mg", 0.5327, 0.0746, 0.7139], ["O", 0.4815, 0.8257, 0.9085], ["Si", 0.5825, 0.3824, 0.7233], ["O", 0.6791, 0.1862, 0.6816], ["Si", 0.1474, 0.0159, 0.9451], ["Mg", 0.0718, 0.9014, 0.8274], ["Mg", 0.9923, 0.1681, 0.9411], ["O", 0.5191, 0.8969, 0.6918], ["Mg", 0.9829, 0.6457, 0.9398], ["Mg", 0.9746, 0.9883, 0.7072], ["N", 0.7298, 0.6475, 0.9043], ["Mg", 0.213, 0.2099, 0.8205], ["Mg", 0.6618, 0.5089, 0.6606], ["O", 0.0606, 0.5282, 0.6355], ["O", 0.9499, 0.4034, 0.7397], ["N", 0.4937, 0.5107, 0.9612], ["O", 0.0096, 0.0063, 0.6352], ["O", 0.8915, 0.9261, 0.7463], ["Mg", 0.1959, 0.6171, 0.7159], ["O", 0.9374, 0.7246, 0.7832], ["O", 0.164, 0.1878, 0.6881], ["Mg", 0.5629, 0.2443, 0.8923], ["Mg", 0.2178, 0.4453, 0.7687], ["Mg", 0.3004, 0.7421, 0.8253], ["O", 0.6045, 0.7491, 0.7437], ["O", 0.0794, 0.2525, 0.7436], ["O", 0.5111, 0.5149, 0.633], ["Mg", 0.3371, 0.3602, 0.9357], ["N", 0.4901, 0.9821, 0.6393], ["Mg", 0.4107, 0.6613, 0.8831], ["Mg", 0.4722, 0.586, 0.7212], ["N", 0.5303, 0.0793, 0.8418], ["Mg", 0.18, 0.4431, 0.826], ["Mg", 0.3547, 0.0268, 0.7684], ["O", 0.2073, 0.0282, 0.7426], ["O", 0.7385, 0.9656, 0.857], ["O", 0.1631, 0.8489, 0.6337], ["O", 0.8964, 0.3359, 0.8607], ["Mg", 0.367, 0.9053, 0.9302], ["O", 0.8365, 0.1649, 0.9647], ["Mg", 0.1815, 0.02, 0.6581], ["N", 0.7165, 0.2055, 0.9053], ["O", 0.2955, 0.1367, 0.9637], ["N", 0.8109, 0.1704, 0.8003], ["O", 0.0197, 0.8578, 0.6856], ["Mg", 0.4979, 0.6017, 0.8179], ["Mg", 0.856, 0.8477, 0.6573], ["Si", 0.378, 0.0552, 0.8252], ["O", 0.5422, 0.6051, 0.8617], ["Mg", 0.7152, 0.3011, 0.8371], ["O", 0.6653, 0.3359, 0.9637], ["Mg", 0.4657, 0.7786, 0.7649], ["O", 0.9346, 0.5146, 0.9049], ["Mg", 0.1091, 0.7024, 0.7787], ["O", 0.4957, 0.0044, 0.9639], ["Mg", 0.6813, 0.0093, 0.6621], ["O", 0.5459, 0.6333, 0.6813], ["O", 0.8326, 0.6558, 0.9638], ["Mg", 0.156, 0.4892, 0.9428], ["O", 0.3194, 0.6001, 0.742], ["O", 0.2593, 0.0802, 0.8455], ["O", 0.1421, 0.311, 0.637], ["Si", 0.5878, 0.5057, 0.8835], ["O", 0.1262, 0.5384, 0.7945], ["Mg", 0.0435, 0.9262, 0.7686], ["Si", 0.3868, 0.8976, 0.6709], ["O", 0.4409, 0.3877, 0.7378], ["O", 0.5514, 0.3553, 0.6887], ["O", 0.4026, 0.0496, 0.9008], ["Mg", 0.8642, 0.5957, 0.875], ["O", 0.1493, 0.1119, 0.9169], ["N", 0.3189, 0.4097, 0.8015], ["O", 0.1617, 0.3267, 0.9636], ["Mg", 0.6918, 0.9118, 0.7188], ["O", 0.3418, 0.1762, 0.6347], ["Mg", 0.9018, 0.5417, 0.721], ["O", 0.4933, 0.9722, 0.7539], ["Si", 0.8148, 0.6231, 0.8104], ["O", 0.3049, 0.5151, 0.9136], ["Mg", 0.6718, 0.1481, 0.766], ["O", 0.7917, 0.1196, 0.7353], ["Mg", 0.9171, 0.0836, 0.7758], ["Mg", 0.9224, 0.3899, 0.7894], ["Mg", 0.7516, 0.7877, 0.8638], ["Mg", 0.1776, 0.8798, 0.7114], ["Si", 0.1197, 0.2966, 0.6722], ["Mg", 0.4842, 0.3862, 0.7856], ["Mg", 0.013, 0.6952, 0.6586], ["O", 0.5947, 0.2541, 0.7401], ["Si", 0.7902, 0.3137, 0.6607], ["Mg", 0.2488, 0.2173, 0.7283], ["N", 0.252, 0.8897, 0.8062], ["O", 0.0126, 0.321, 0.9122], ["Si", 0.5108, 0.6556, 0.6488], ["O", 0.6611, 0.8265, 0.9632], ["N", 0.9893, 0.9843, 0.9613], ["N", 0.8289, 0.6656, 0.6384], ["N", 0.461, 0.3577, 0.9017], ["Mg", 0.4781, 0.6841, 0.9417], ["O", 0.1514, 0.8627, 0.9411], ["O", 0.677, 0.3383, 0.637], ["Mg", 0.2912, 0.1385, 0.8874], ["O", 0.7242, 0.5425, 0.7289], ["Si", 0.9451, 0.2599, 0.7263], ["O", 0.6495, 0.8105, 0.635], ["O", 0.8221, 0.4693, 0.8099], ["O", 0.4849, 0.7797, 0.8081], ["O", 0.2083, 0.4735, 0.6808], ["Mg", 0.7477, 0.7056, 0.7588], ["Mg", 0.6726, 0.1691, 0.9473], ["N", 0.6541, 0.5869, 0.7963], ["N", 0.2262, 0.7273, 0.6777], ["Mg", 0.6446, 0.4851, 0.9412], ["Si", 0.2101, 0.5934, 0.6563], ["O", 0.2556, 0.5931, 0.8551], ["O", 0.8351, 0.2151, 0.6375], ["O", 0.314, 0.6716, 0.9641], ["O", 0.8094, 0.9573, 0.6844], ["N", 0.3513, 0.0194, 0.6876], ["O", 0.8764, 0.4682, 0.6782], ["O", 0.4238, 0.181, 0.7983], ["O", 0.6688, 0.428, 0.8644], ["O", 0.1134, 0.2663, 0.8501], ["Mg", 0.4896, 0.1826, 0.661], ["Mg", 0.1657, 0.4027, 0.8824], ["Si", 0.8806, 0.3398, 0.8968], ["Mg", 0.5824, 0.0075, 0.8839], ["N", 0.3586, 0.6508, 0.6355], ["Mg", 0.9024, 0.1612, 0.8442], ["O", 0.9702, 0.2619, 0.6905], ["O", 0.0121, 0.5156, 0.9647], ["Mg", 0.6309, 0.9781, 0.8222], ["N", 0.8866, 0.7284, 0.8415], ["O", 0.0451, 0.0419, 0.8015], ["O", 0.0936, 0.7023, 0.7354]]}, "definitions": "The barrier for holes is the channel's valence edge less the insulator's, and that for electrons is the insulator's conduction edge less the channel's. By our own rule, the glass's valence edge passes over one filled level for every 20 anions, which in oxides usually puts it 0.2 to 0.7 eV under the highest, and with nitrogen can put it further. Its conduction edge passes over up to as many empty levels that are spread over fewer than ten atoms.", "run_times": ["r²SCAN and HSE06 on the channel's crystal (8 atoms): 8 s on 16 vCPUs (Intel Xeon).", "melt, quench and vibrations of the glass with PET-MAD, 6 runs (134 atoms): 1,095 to 1,670 s each on 4 vCPUs (Intel Xeon).", "r²SCAN relaxation of the glass in the DFT code, 6 runs (134 atoms): 159 to 777 s each on 16 vCPUs (AMD EPYC, Intel Xeon).", "levels of the glass in the DFT code, once with HSE06 and twice with dielectric-dependent PBE0, 6 runs (134 atoms): 255 to 763 s each on 16 vCPUs (AMD EPYC, Intel Xeon).", "melt and quench of the insulator on the channel with PET-MAD, 10 runs (304 atoms): 1,289 to 2,109 s each on 16 vCPUs (AMD EPYC).", "r²SCAN relaxation of the stack in the DFT code, 10 runs (400 atoms): 158 to 415 s each on 16 vCPUs (AMD EPYC, Intel Xeon)."]}